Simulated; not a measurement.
{"formula": "Ni5GaB2", "space_group": "Immm", "property": "orbital make-up of the electronic states", "method": {"name": "r²SCAN, with Löwdin's projections of the states", "program": "our DFT code", "known_error": "In our tests on 61 crystals, our DFT code and VASP agreed within 0.05 eV on a centre and 1 point on a share nine times in ten, but another choice of orbitals often changes a share by 10 to 60% of itself, and typically moves a centre by 0.1 eV, or by 0.3 for an early metal's d and 0.7 for a metal's p."}, "notes": ["Our DFT code projects the states on free atoms' orbitals, made orthogonal by Löwdin's method, and our own script averages over energy, so counts and shares are approximate.", "A shell's centre is the mean energy of the middle 80% of its filled states, over all its element's atoms, and its marks are the means around their 10% and 90% points. Its count includes its share of the bonds, so a formally empty shell has one too.", "Energies are from the Fermi level, and states are counted down to −12 eV, or −17 for Ga 4s, Ga 4p and B 2p. A shell may have gaps between its marks, so its centre is a mean and needn't be a level. Weight in a distant band can pull a mark far out, and the centre too.", "Densities of states are of both spins, and are converged to about 5%, except beside narrow peaks and in dips. Those at the Fermi level are averaged over about 0.1 eV, so beside a steep edge they take in its tail.", "The rest of the states lies in shells that aren't named, such as most elements' outer s, or in no orbital, as between the atoms. Most metals' empty p shells aren't projected on, so their neighbours' counts and shares take in part of that weight."], "structure": {"cell": {"a": 3.081, "b": 5.038, "c": 10.3}, "sites": [["Ni", "2a", 0, 0, 0], ["Ni", "8l", 0, 0.2545, 0.3474], ["Ga", "2d", 0.5, 0, 0.5], ["B", "4i", 0, 0, 0.1972]], "relaxed_in": "r²SCAN", "starting_structure": "a calculated one from the Alexandria database"}, "values": {"filled_shells": {"Ni 3d": {"electrons_per_atom": 8.8, "centre_eV": -2.48, "lower_mark_eV": -4.7, "upper_mark_eV": -1.0}, "Ga 4s": {"electrons_per_atom": 1.3, "centre_eV": -7.31, "lower_mark_eV": -9.8, "upper_mark_eV": -3.0}, "Ga 4p": {"electrons_per_atom": 2.4, "centre_eV": -4.19, "lower_mark_eV": -8.5, "upper_mark_eV": -1.3}, "B 2p": {"electrons_per_atom": 2.7, "centre_eV": -4.78, "lower_mark_eV": -7.2, "upper_mark_eV": -2.2}}, "states_at_the_fermi_level_per_eV_per_atom": 0.41, "mean_states_per_eV_per_atom_in_ranges_from_the_fermi_level": {"−1.5 to 0 eV": 0.98, "−0.3 to 0 eV": 0.38, "0 to 0.3 eV": 0.44, "0 to 1.5 eV": 0.41}, "shares_at_the_fermi_level_percent": {"Ni 3d": 67, "B 2p": 14, "Ga 4p": 10, "Ga 4s": 1, "the rest": 8}, "states_at_the_fermi_level_per_eV_per_atom_of_its_element": {"Ni 3d": 0.44, "Ga 4s": 0.046, "Ga 4p": 0.34, "B 2p": 0.23}}, "ground_state": {"method": "r²SCAN", "program": "our DFT code", "energy_above_hull_meV_per_atom": 57, "magnetic_order": "none"}, "notes_on_the_results": {"notes": ["Within 1.5 eV of the Fermi level the density of states, per eV and atom and averaged over about 0.1 eV, is highest (2.41) at the lower end of that range. Within 1.5 eV of the Fermi level it is lowest (0.30) at +0.60 eV."]}, "run_times": {"this_property": ["Our DFT code, r²SCAN single point with density of states (8 atoms, 12×12×12 k-mesh, 22×22×22 k-mesh for the density of states): 41 s on 16 vCPUs (AMD EPYC)."]}}